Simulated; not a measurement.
{"formula": "Mg2Ag5Zn2", "space_group": "P-6m2", "property": "plasma frequency and Fermi velocity", "method": {"name": "r²SCAN", "program": "The DFT code and BoltzTraP2 26.3.1", "known_error": "In our tests on 28 metals, its plasma frequencies missed the measured ones by 13% in the median and were mostly too high, most of all in the magnets Fe and FeSn, at 1.7 and 2.6 times the measured."}, "notes": ["BoltzTraP2 interpolated the bands from 1542 irreducible k-points. The sums over the Fermi surface are at 300 K, without spin–orbit coupling. The plasma frequency is Drude's, unscreened. All electrons are taken to have one mean free path λ, which isn't calculated. Correlations that make electrons heavier are left out."], "values": {"plasma_frequency_eV": 7.79, "rms_fermi_velocity_1e5_m_per_s": 12.1, "resistivity_times_mean_free_path_1e-16_ohm_m2": 10.2, "lowest_plasma_frequency_eV": 6.95, "highest_plasma_frequency_eV": 8.18, "resistivity_times_mean_free_path_along_best_axis_1e-16_ohm_m2": 9.42, "resistivity_times_mean_free_path_along_worst_axis_1e-16_ohm_m2": 12.1}, "structure": {"cell": {"a": 4.55, "c": 8.502}, "sites": [["Mg", "1a", 0, 0, 0], ["Mg", "1d", "1/3", "2/3", 0.5], ["Ag", "1e", "2/3", "1/3", 0], ["Ag", "2g", 0, 0, 0.3342], ["Ag", "2h", "1/3", "2/3", 0.1694], ["Zn", "2i", "2/3", "1/3", 0.3198]], "relaxed_in": "r²SCAN", "starting_structure": "a calculated one from the Alexandria database"}, "ground_state": {"method": "r²SCAN", "program": "dft", "energy_above_hull_meV_per_atom": 29, "magnetic_order": "none"}, "notes_on_the_results": {"notes": ["The plasma frequency is 8.18 eV in the ab plane and 6.95 along c, with a root mean square of 7.79. On their own k-mesh, these sums have 0.27 states per eV and atom at the Fermi level.", "The resistivity times λ is 9.42 × 10⁻¹⁶ Ω m² in the ab plane and 12.1 along c, with a harmonic mean of 10.2.", "The remaining notes are on the crystal's structure and ground state.", "The crystal's relaxation began in space group Amm2 with 9 atoms in the primitive cell, and ended within 0.03 Å of the higher symmetry of space group P-6m2."]}, "run_times": {"this_property": ["r²SCAN single point with band energies (9 atoms, 320 k-points, bands at 93 k-points): 36 s on 4 vCPUs (AMD EPYC).", "r²SCAN single point with band energies, 7 runs (9 atoms, 320 k-points): from 17 s (bands at 240 k-points) to 43 s (bands at 771 k-points) on 16 vCPUs (AMD EPYC), summing to 3.3 min.", "BoltzTraP2, band interpolation and Boltzmann transport, 4 runs (9 atoms, 6 bands): from 12 s (240 irreducible k-points) to 21 s (1,542 irreducible k-points) on 4 vCPUs (Intel Xeon), summing to 60 s.", "Together these used 59 vCPU-minutes."]}}